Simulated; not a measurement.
{"formula": "Rb2NaLuCl6", "space_group": "Fm-3m", "property": "electric field gradients and quadrupole couplings", "method": {"name": "r²SCAN+rVV10", "program": "dft", "known_error": "In our tests on 74 crystals, 83 quadrupole couplings of various elements lay typically 10% from the measured ones, and within 25% four times in five, though small ones can be far off."}, "notes": ["The gradients are for atoms at rest. Vzz is the tensor's principal value of largest size. A coupling is the size of eQVzz/h, for the isotope's tabulated quadrupole moment Q (Stone, IAEA, INDC(NDS)-0833, 2021).", "Spin–orbit coupling is left out, which can move the gradients at and beside Lu. In our tests it moved some heavy elements' by next to nothing, and Bi's in Bi₂Se₃ by over half.", "The remaining notes are on the crystal's structure and ground state.", "The gap of a halide in r²SCAN+rVV10 is typically 25 to 35% too narrow, by our tests."], "values": {"sites": {"Rb": {"Vzz_1e21_V_per_m2": 0.0}, "Na": {"Vzz_1e21_V_per_m2": 0.0}, "Lu": {"Vzz_1e21_V_per_m2": 0.0}, "Cl": {"Vzz_1e21_V_per_m2": 3.45, "asymmetry": 0.0, "Vzz_axis": "along ⟨100⟩ (along its bonds to Lu and Na)", "isotope": "35Cl", "quadrupole_coupling_size_MHz": 6.82, "highest_NQR_line_MHz": 3.41}}}, "structure": {"cell": {"a": 10.439}, "sites": [["Rb", "8c", 0.25, 0.25, 0.25], ["Na", "4a", 0, 0, 0], ["Lu", "4b", 0.5, 0.5, 0.5], ["Cl", "24e", 0.2551, 0, 0]], "relaxed_in": "r²SCAN+rVV10", "starting_structure": "a calculated one from the Alexandria database"}, "ground_state": {"method": "r²SCAN+rVV10", "program": "dft", "energy_above_hull_meV_per_atom": 8, "magnetic_order": "none"}, "notes_on_the_results": {"notes": ["Among the atoms of Cl, Vzz lies along 3 different directions.", "By Löwdin's projections, Cl's p orbital along the axis of Vzz holds 1.82 electrons, and the two across it 1.90 each on average. These counts move charge from anions to cations, so they compare only between sites with like neighbours, and to about 0.03 electron. In our tests an imbalance of under 0.2 electron followed the gradient poorly.", "The remaining notes are on the crystal's structure and ground state.", "The crystal lies 8 meV per atom above another structure of this formula, one from our own calculations in space group I4/m."]}, "run_times": {"this_property": ["r²SCAN+rVV10 single point with electric field gradients (10 atoms, 5×5×5 k-mesh): 15 s on 4 vCPUs (Intel Xeon).", "r²SCAN+rVV10 single point (10 atoms, 5×5×5 k-mesh): 16 s on 4 vCPUs (Intel Xeon).", "Together these used 2.1 vCPU-minutes."]}}